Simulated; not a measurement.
{"formula": "Mn3PdO8", "space_group": "R-3m", "property": "lattice thermal conductivity", "of": {"temperature_K": 300}, "method": {"name": "the phonons' Boltzmann equation with three-phonon, four-phonon and isotope scattering but none by spins, and wave-like tunnelling between branches, on forces from r²SCAN+U+rVV10", "program": "The DFT code, phono3py 4.13 and FourPhonon 1.3, with our own scripts for the force constants", "known_error": "In our test of r²SCAN+rVV10 near 300 K on 14 crystals of layers or chains, and none of molecules, it was typically a factor of 1.4 from the measured value, and mostly too high. None of those was a metal or a magnet, or held hydrogen."}, "notes": ["The conductivity is a mean over directions, for the perfect lattice as it is at 0 K, whether or not that survives to this temperature.", "The force constants were fitted to the forces in 90 randomly displaced supercells, with Born charges found by perturbation theory with PBEsol+U, on the crystal as relaxed in that, with a U of 3.9 eV on Mn.", "Across weak bonds the value is the least sure: in three layered crystals, other random supercells moved it by 11 to 24%, and the ratio of the best direction to the worst by up to 37%.", "The forces are those of the ferromagnetic state that was calculated, at 0 K. Heat that the spins carry is left out, and so is their scattering of phonons. That scattering would lower the lattice's part, above all where the spins are disordered. In our test at 300 K, MnF₂, MnO and MnTe, and NiO and Fe₂O₃ with a U, came out at 0.7 to 1.4 times their measured conductivities, but Cr₂O₃ at 3.4 times.", "The strongest bonds set the cubic forces' share, which says little of a loosely held atom.", "The carriers' medians are weighted by the heat that each mode carries, and that of the free path needn't be the product of the other two. These medians follow whichever modes still carry the heat, so more scattering can raise them.", "The carriers' speed along a direction is only its part that way, and the figures that name no direction are of the mean.", "Branches are counted from the lowest at each wavevector.", "The phonons' mesh has 729 wavevectors, and a listed mode's share of the heat is that of all its equivalent wavevectors together. The modes nearest Γ also stand for the longer waves that the mesh misses, so their shares, and those of the lowest frequencies, depend on the mesh.", "Tunnelling between branches is in the conductivity, and is left out of the shares of the heat and of the medians.", "The grains' walls are taken to scatter every phonon. The values by axis within one grain include tunnelling.", "The crystal is taken as perfectly ordered, and any mixing of its elements on one kind of site, as in a solid solution, would usually lower the conductivity, and greatly if their masses differ widely.", "An element's sites are numbered in the order in which the structure lists them.", "The heat capacity and the diffusivity too are the vibrations' alone.", "Wavevectors q are in the reciprocal axes of the conventional cell.", "The remaining notes are on the crystal's structure and ground state.", "In our tests on oxides, the gap in r²SCAN with a U missed measured ones by 0.5 eV on average, and was about as often too wide as too narrow.", "r²SCAN+U+rVV10 can choose the wrong magnetic order, or give one to a crystal that really has none."], "caution": "The crystal's structure or ground state is in some doubt; see the notes after the results.", "values": {"conductivity_W_per_m_K": 85, "conductivity_by_axis_W_per_m_K": {"a": 120, "b": 120, "c": 5.3}, "isotopically_pure_conductivity_W_per_m_K": 88, "conductivity_in_100_nm_grains_W_per_m_K": 37, "conductivity_by_axis_within_one_100_nm_grain_W_per_m_K": {"a": 54, "b": 54, "c": 2.5}, "frequency_below_which_heat_is_carried_in_100_nm_grains_cm-1": {"50%": 146, "90%": 295}, "percent_of_heat_by_the_lowest_three_branches_in_100_nm_grains": 57, "lattice_thermal_diffusivity_mm2_per_s": 32, "isochoric_heat_capacity_MJ_per_m3_K": 2.67, "heat_carriers": {"median_free_path_nm": 120, "median_speed_km_per_s": 4.5, "median_lifetime_ps": 23, "percent_of_heat_capacity_that_carries_half_the_heat": 4.0}, "heat_carriers_along_the_best_direction": {"median_speed_km_per_s": 3.7, "median_lifetime_ps": 23, "percent_of_heat_capacity_that_carries_half_the_heat": 2.5}, "heat_carriers_along_the_worst_direction": {"median_speed_km_per_s": 1.5, "median_lifetime_ps": 42, "percent_of_heat_capacity_that_carries_half_the_heat": 0.36}, "frequency_below_which_heat_is_carried_cm-1": {"50%": 110, "90%": 231}, "percent_of_heat_by_frequency_cm-1": {"0 to 50": 10, "50 to 100": 31, "100 to 150": 27, "150 to 200": 18, "200 to 250": 4, "250 to 300": 4, "over 300": 5}, "percent_of_heat_by_branch": {"1": 15, "2": 27, "3": 31, "4": 9, "5": 4, "6": 2, "7 to 36": 12}, "modes_that_carry_the_most_heat": [{"branch": 3, "at": "q = (1/9, 0, 0)", "equivalent_wavevectors": 6, "frequency_cm-1": 61, "speed_km_per_s": 8.2, "lifetime_ps": 110, "percent_of_heat": 3.6}, {"branch": 3, "at": "q = (1/9, 0, 1/3)", "equivalent_wavevectors": 6, "frequency_cm-1": 63, "speed_km_per_s": 7.9, "lifetime_ps": 86, "percent_of_heat": 2.8}, {"branch": 3, "at": "q = (0, 1/9, 1/3)", "equivalent_wavevectors": 6, "frequency_cm-1": 62, "speed_km_per_s": 7.9, "lifetime_ps": 82, "percent_of_heat": 2.7}, {"branch": 2, "at": "q = (1/9, 0, 0)", "equivalent_wavevectors": 6, "frequency_cm-1": 38, "speed_km_per_s": 5.1, "lifetime_ps": 160, "percent_of_heat": 2.1}, {"branch": 2, "at": "q = (0, 1/9, 1/3)", "equivalent_wavevectors": 6, "frequency_cm-1": 41, "speed_km_per_s": 4.9, "lifetime_ps": 120, "percent_of_heat": 1.6}, {"branch": 3, "at": "q = (1/9, 1/9, 1/3)", "equivalent_wavevectors": 12, "frequency_cm-1": 105, "speed_km_per_s": 7.8, "lifetime_ps": 30, "percent_of_heat": 1.5}, {"branch": 2, "at": "q = (1/9, 0, 1/3)", "equivalent_wavevectors": 6, "frequency_cm-1": 39, "speed_km_per_s": 4.9, "lifetime_ps": 110, "percent_of_heat": 1.5}, {"branch": 2, "at": "q = (1/9, 1/9, 1/3)", "equivalent_wavevectors": 12, "frequency_cm-1": 67, "speed_km_per_s": 5.1, "lifetime_ps": 50, "percent_of_heat": 1.1}], "heat_capacity_weighted_anharmonic_linewidth_percent_of_frequency": 0.31, "cubic_forces_at_classical_thermal_displacements_percent_of_harmonic": 13, "four_phonon_percent_of_heat_carrying_phonons_scattering": 3, "tunnelling_percent_of_conductivity": 1}, "structure": {"cell": {"a": 5.818, "c": 13.163}, "sites": [["Mn", "9d", 0.5, 0, 0.5], ["Pd", "3b", 0, 0, 0.5], ["O", "6c", 0, 0, 0.2384], ["O", "18h", 0.1604, 0.8396, 0.0937]], "relaxed_in": "r²SCAN+U+rVV10 (U = 1.7 eV on Mn)", "starting_structure": "a calculated one, made by putting other elements into a structure from the Materials Project or the Crystallography Open Database and relaxing it with the learned potential PET-OMat"}, "ground_state": {"method": "r²SCAN+U+rVV10", "program": "dft", "energy_above_hull_meV_per_atom": 81, "magnetic_order": "ferromagnetic", "kind_of_order_is_decided_in_this_method": false}, "notes_on_the_results": {"notes": ["The conductivity would be 4% higher without four-phonon scattering, and 16% lower in the relaxation-time approximation.", "Our own correction for the longest sound waves, which phono3py's mesh samples poorly, gives 7% of the conductivity.", "By the fitted force constants, the lowest optical mode at Γ is 180 cm⁻¹, moving the atoms mostly along c, with 55% of its kinetic energy on Pd, 25% on Mn and 20% on O (13% on O2); and the lowest mode of the waves that double the cell, at q = (0, 0, 3/2), is 40 cm⁻¹, moving the atoms mostly perpendicular to c, with 42% of its kinetic energy on Mn, 31% on O (23% on O2) and 27% on Pd. A mode can be low because its atoms are heavy, so these shares needn't show which atom is held most loosely.", "A separate calculation of its harmonic spectrum, by frozen waves, found no imaginary mode at its own wavevectors.", "The remaining notes are on the crystal's structure and ground state.", "The magnetic order is undecided, since the lowest states are too close to rank with confidence.", "The gap depends on the order: in r²SCAN+U+rVV10 and on the same k-points, another state, with opposed spins and no net moment, has a gap that is 0.13 eV wider."]}, "run_times": {"this_property": ["Drawing of randomly displaced supercells: 1 s on 4 vCPUs (AMD EPYC).", "r²SCAN+U+rVV10 single point, 94 runs (spin-polarised): from 8 s (36 atoms, 12 k-points) to 73 s (60 atoms, 25 k-points) on 16 vCPUs, summing to 40 min.", "PBEsol+U single point (12 atoms, 4×4×4 k-mesh, spin-polarised): 5 s on 4 vCPUs (AMD EPYC).", "PBEsol+U relaxation, 2 runs (12 atoms, 4×4×4 k-mesh, spin-polarised): 11 s (2 steps) and 12 s (10 steps) on 4 vCPUs.", "PBEsol+U relaxation (12 atoms, 320 k-points, spin-polarised, 2 steps): 8 s on 16 vCPUs (Intel Xeon).", "PBEsol+U single point with band energies, 3 runs (12 atoms, 320 k-points, spin-polarised): from 22 s (bands at 32 k-points) to 29 s (bands at 60 k-points) on 4 vCPUs (Intel Xeon), summing to 80 s.", "PBEsol+U DFPT permittivity and Born charges with their ground state (12 atoms, 5×5×5 k-mesh, further k-points of its own for the field's response, spin-polarised): 26 s on 16 vCPUs (Intel Xeon).", "phono3py and FourPhonon, phonon Boltzmann transport with three-phonon scattering and randomly sampled four-phonon processes, after a fit of force constants to given forces (12 atoms, 729 three-phonon q-points): 3.9 min on 16 vCPUs (Intel Xeon).", "Together these used 12 vCPU-hours."]}}